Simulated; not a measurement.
{"material": "amorphous SiO₂/largely crystalline HfO₂ with an oxide layer of 50% Ga and 50% V", "family": "dipole layers between amorphous silica and largely crystalline hafnia", "design": {"dopant": "V", "codopant": "Ga", "share": 50}, "added_cations_1e14_per_cm2": {"Ga": 3.63, "V": 3.63}, "method": "Learned potentials made this structure. NEP89 quenched the two films, and PET-MAD relaxed them, and then, with every mass set to 25 u, melted the middle of the stack at 5000 K, held it at 3200 K for 4.5 ps, cooled it to 1400 K in 9 ps and then to 100 K, and relaxed it. r²SCAN at 500 eV (PAW, Γ point, dipole correction) then relaxed it for up to 12 steps, towards 0.12 eV/Å. Atoms tagged 0 stayed where the potentials put them, and those tagged 2 moved as one body. The undoped stacks' and crystalline oxides' values were calculated beforehand in the DFT code, with the same PAW files. A threshold shift is the vacuum step of a blank, which is the same stack with a layer of HfO₂, less this stack's.", "check_against_measurements": "This method missed its check: for six elements, differences between mean shifts were 0.32 V off, where 0.25 was allowed and predicting no change gives 0.44. That supports a large change's direction, and not its size. The other quantities are unchecked. No measured shift was compared for Ga. No measured shift was compared for V.", "limits": "There is no silicon channel, gate metal or fixed charge, and the layer was put at the interface by hand. The potentials have no explicit long-range electrostatics. PET-MAD's energies favour large dipoles more than r²SCAN's do, so it probably exaggerates differences between layers. The slab's free faces can set its gap. The melt's height is fixed by an assumed volume for each oxide, which the added thickness mostly repeats.", "note": "This is one small glass. Its step scatters from glass to glass by 0.6 to 1.2 V, depending on the layer, so only the mean of many is a prediction. A state's shares are as the DFT code divides it among the atoms, and another division would give other shares.", "zero_of_the_shifts": "The blank only adds HfO₂ to HfO₂, which should shift nothing, yet its vacuum step lies 0.26 ± 0.05 V from that of the stack with no layer, for an unknown cause. So the zero of these shifts is unsure by about that much, and those from the blank were mostly more negative than the measured ones. This layer's mean shift is negative from the blank and positive from the stack with no layer, so the calculation doesn't show which way it moves a threshold.", "threshold_shift_of_all_cells_V": {"mean": -0.063, "standard_error": 0.073, "cells": 124, "mean_from_the_stack_with_no_layer": 0.216}, "r2SCAN": {"vacuum_step_hafnia_less_silica_eV": -1.201, "slab_gap_eV": 1.215, "highest_filled_state_shares": {"Si": 0.0, "O": 0.93, "Hf": 0.06, "Ga": 0.0, "V": 0.0}, "lowest_empty_state_shares": {"Si": 0.0, "O": 0.23, "Hf": 0.03, "Ga": 0.0, "V": 0.74}, "threshold_shift_V": -0.821, "largest_force_left_eV_per_angstrom": 0.075, "dopants": {"Ga": {"effective_coordination_number": 3.89, "oxygen_bond_angstrom": 1.849, "share_of_its_oxygens_on_Si": 0.25, "share_of_its_oxygens_on_Hf": 0.58}, "V": {"effective_coordination_number": 3.98, "oxygen_bond_angstrom": 1.727, "share_of_its_oxygens_on_Si": 0.24, "share_of_its_oxygens_on_Hf": 0.71}}, "Si_O_Si_bridges": 44, "oxygens_on_one_Si": 8, "O_O_bonds": 0}, "structure_from_the_learned_potentials": {"cell_angstrom": [10.5, 10.5, 29.0], "elements": "Si O Si O Si O Si Si O O O Si O Si O O O Si O O O O Si O Si O O O O Si O O O O O O Si Si Si Si Si O O O O O Si O O O O O O O O O Si O O O Si Si O O O Si O Si O O Si Si O O Hf Hf O O Hf O Hf O O O O Hf Hf O Hf O Hf O O Hf O O O O O Hf O Hf O O O O Hf O O O O Hf O O Hf O O Hf Hf O O Hf O Hf Hf O Hf O O O Hf O O O Hf O O O O O O Hf Hf O O O Ga O Ga V O O O O V Ga O O O V O V Ga O O O O O", "tags": "010100001111110111111101100110010010111010000111100000100001010011010010121221122121122112221112211121211111221211112211122212121221221222121222111111111111111111111111", "positions_angstrom": [[3.743, 9.258, 7.136], [4.792, 4.072, 10.546], [0.996, 9.025, 6.294], [8.073, 0.938, 12.294], [5.669, 6.847, 7.302], [3.729, 0.395, 7.349], [1.188, 6.043, 5.975], [9.689, 3.949, 5.743], [9.393, 9.118, 12.46], [4.484, 9.629, 11.206], [7.319, 4.485, 14.52], [8.736, 1.242, 9.212], [1.223, 7.751, 10.082], [1.46, 4.119, 10.632], [6.398, 7.084, 8.727], [5.449, 5.15, 12.828], [9.389, 1.318, 16.051], [5.551, 5.314, 11.189], [0.128, 4.527, 9.806], [9.283, 0.053, 10.213], [4.83, 6.687, 10.834], [1.307, 3.142, 11.897], [3.985, 4.706, 6.096], [1.317, 0.94, 16.823], [0.311, 2.496, 13.022], [5.349, 4.508, 5.17], [6.988, 3.467, 7.004], [8.567, 2.514, 10.242], [3.942, 1.588, 10.609], [10.188, 5.199, 8.409], [9.614, 4.097, 7.37], [0.146, 0.929, 12.501], [8.946, 6.193, 8.693], [3.477, 3.138, 6.334], [2.074, 5.497, 11.213], [4.702, 2.614, 8.416], [6.142, 3.868, 13.538], [9.051, 7.62, 12.012], [3.977, 2.948, 9.79], [4.295, 1.884, 7.032], [8.198, 2.5, 11.837], [2.595, 9.152, 5.986], [4.532, 5.652, 7.346], [8.241, 4.316, 5.038], [0.747, 9.041, 7.905], [2.461, 3.462, 9.551], [1.429, 6.941, 11.455], [8.249, 7.686, 10.621], [2.509, 7.719, 12.394], [8.18, 1.117, 6.0], [0.695, 7.567, 5.627], [9.844, 1.242, 8.009], [0.072, 10.287, 5.806], [0.232, 5.026, 5.157], [2.068, 10.209, 10.309], [2.716, 5.594, 5.571], [6.854, 4.629, 5.852], [5.634, 1.477, 6.219], [7.288, 1.22, 8.41], [6.805, 3.146, 12.25], [9.772, 1.103, 6.358], [9.396, 0.106, 11.862], [5.046, 8.304, 6.799], [3.22, 8.6, 8.529], [7.071, 5.37, 10.561], [7.656, 6.556, 9.605], [6.85, 6.189, 6.362], [1.783, 8.986, 9.208], [0.929, 5.877, 7.586], [10.278, 2.436, 5.559], [3.352, 0.252, 11.237], [7.044, 1.832, 6.914], [6.142, 9.584, 17.039], [2.895, 3.029, 21.949], [7.949, 10.022, 19.811], [1.646, 6.521, 23.536], [5.75, 4.776, 23.96], [9.34, 4.826, 20.307], [2.788, 3.147, 19.815], [0.5, 4.772, 23.962], [1.647, 3.023, 23.536], [9.346, 8.386, 20.289], [8.145, 3.023, 21.95], [7.948, 9.671, 15.157], [1.343, 6.752, 18.856], [9.558, 8.271, 22.432], [6.897, 3.024, 23.536], [3.518, 1.176, 20.296], [5.368, 1.176, 17.805], [0.502, 8.272, 23.956], [4.309, 8.275, 22.431], [5.424, 10.025, 22.146], [4.102, 2.712, 18.162], [5.282, 4.421, 18.397], [1.455, 3.116, 18.305], [0.502, 1.274, 23.959], [8.144, 6.526, 21.949], [1.508, 4.522, 20.363], [6.992, 5.03, 19.32], [2.352, 9.914, 16.484], [2.943, 4.777, 23.908], [8.094, 6.559, 19.834], [0.172, 6.52, 22.146], [6.125, 0.138, 19.362], [4.037, 8.613, 20.234], [4.267, 4.468, 20.15], [0.133, 8.185, 18.613], [10.444, 6.788, 12.099], [0.174, 3.024, 22.146], [2.893, 10.023, 21.948], [9.603, 6.312, 15.126], [9.559, 4.772, 22.433], [9.364, 3.215, 12.7], [8.9, 1.288, 20.21], [0.386, 2.695, 16.588], [3.715, 10.072, 18.21], [8.194, 1.277, 23.907], [1.645, 10.022, 23.533], [0.402, 4.924, 18.831], [6.534, 2.694, 18.668], [8.838, 9.901, 17.972], [9.559, 1.274, 22.432], [5.751, 1.274, 23.961], [6.895, 6.524, 23.535], [8.231, 3.144, 19.611], [2.944, 8.274, 23.906], [5.14, 8.454, 18.443], [2.943, 1.275, 23.901], [6.84, 8.102, 19.486], [8.191, 4.775, 23.904], [4.309, 4.775, 22.432], [6.966, 7.068, 15.524], [8.194, 8.274, 23.908], [8.143, 10.025, 21.95], [6.029, 8.869, 15.17], [5.423, 3.024, 22.147], [2.894, 6.524, 21.949], [5.752, 8.276, 23.959], [6.876, 1.39, 16.483], [0.17, 10.023, 22.146], [9.342, 6.635, 18.286], [4.311, 1.274, 22.43], [6.897, 10.024, 23.537], [5.423, 6.526, 22.145], [1.441, 9.697, 19.497], [0.731, 4.867, 16.735], [2.969, 7.909, 14.218], [5.088, 2.767, 14.133], [4.414, 8.009, 11.898], [8.187, 0.259, 16.456], [3.992, 0.811, 15.822], [4.781, 7.961, 13.713], [4.658, 6.541, 18.246], [0.901, 8.316, 16.711], [2.998, 10.023, 19.99], [4.046, 6.298, 16.417], [4.938, 4.768, 16.418], [8.01, 6.884, 13.049], [4.283, 8.179, 16.279], [8.022, 6.12, 14.612], [2.5, 6.45, 15.25], [4.399, 1.13, 14.162], [0.78, 6.516, 16.024], [9.432, 3.354, 18.073], [0.734, 2.752, 14.543], [3.248, 0.782, 12.856], [5.62, 0.039, 13.931], [2.268, 9.483, 14.621]]}, "structure_after_r2SCAN": {"cell_angstrom": [10.5, 10.5, 29.0], "elements": "Si O Si O Si O Si Si O O O Si O Si O O O Si O O O O Si O Si O O O O Si O O O O O O Si Si Si Si Si O O O O O Si O O O O O O O O O Si O O O Si Si O O O Si O Si O O Si Si O O Hf Hf O O Hf O Hf O O O O Hf Hf O Hf O Hf O O Hf O O O O O Hf O Hf O O O O Hf O O O O Hf O O Hf O O Hf Hf O O Hf O Hf Hf O Hf O O O Hf O O O Hf O O O O O O Hf Hf O O O Ga O Ga V O O O O V Ga O O O V O V Ga O O O O O", "tags": "010100001111110111111101100110010010111010000111100000100001010011010010121221122121122112221112211121211111221211112211122212121221221222121222111111111111111111111111", "positions_angstrom": [[3.743, 9.258, 7.136], [4.75, 4.026, 10.551], [0.996, 9.025, 6.294], [7.991, 0.867, 12.262], [5.669, 6.847, 7.302], [3.729, 0.395, 7.349], [1.188, 6.043, 5.975], [9.689, 3.949, 5.743], [9.31, 9.065, 12.476], [4.39, 9.58, 11.218], [7.154, 4.361, 14.507], [8.728, 1.21, 9.206], [1.171, 7.672, 10.017], [1.414, 4.065, 10.621], [6.398, 7.084, 8.727], [5.386, 5.092, 12.799], [9.016, 1.223, 15.839], [5.502, 5.288, 11.162], [0.094, 4.495, 9.793], [9.228, -0.01, 10.187], [4.769, 6.654, 10.813], [1.226, 3.07, 11.863], [3.985, 4.706, 6.096], [0.895, 0.808, 16.728], [0.218, 2.426, 12.972], [5.349, 4.508, 5.17], [6.988, 3.467, 7.004], [8.551, 2.466, 10.247], [3.88, 1.535, 10.587], [10.188, 5.199, 8.409], [9.614, 4.097, 7.37], [0.062, 0.867, 12.457], [8.946, 6.193, 8.693], [3.477, 3.138, 6.334], [1.99, 5.443, 11.235], [4.702, 2.614, 8.416], [6.001, 3.756, 13.488], [8.93, 7.58, 12.018], [3.943, 2.906, 9.784], [4.295, 1.884, 7.032], [8.118, 2.432, 11.823], [2.595, 9.152, 5.986], [4.532, 5.652, 7.346], [8.241, 4.316, 5.038], [0.747, 9.041, 7.905], [2.429, 3.428, 9.541], [1.301, 6.878, 11.409], [8.183, 7.68, 10.604], [2.348, 7.698, 12.333], [8.18, 1.117, 6.0], [0.695, 7.567, 5.627], [9.844, 1.242, 8.009], [0.072, 10.287, 5.806], [0.232, 5.026, 5.157], [1.988, 10.16, 10.287], [2.716, 5.594, 5.571], [6.854, 4.629, 5.852], [5.634, 1.477, 6.219], [7.288, 1.22, 8.41], [6.708, 3.054, 12.217], [9.772, 1.103, 6.358], [9.316, 0.036, 11.836], [5.046, 8.304, 6.799], [3.22, 8.6, 8.529], [7.027, 5.341, 10.536], [7.64, 6.531, 9.596], [6.85, 6.189, 6.362], [1.76, 8.932, 9.197], [0.929, 5.877, 7.586], [10.278, 2.436, 5.559], [3.263, 0.206, 11.209], [7.044, 1.832, 6.914], [5.629, 9.393, 17.024], [2.279, 2.806, 21.851], [7.422, 9.822, 19.722], [1.03, 6.298, 23.438], [5.133, 4.552, 23.861], [8.799, 4.634, 20.202], [2.252, 2.957, 19.731], [-0.117, 4.548, 23.864], [1.03, 2.8, 23.437], [8.799, 8.18, 20.181], [7.528, 2.799, 21.852], [7.604, 9.477, 15.134], [0.811, 6.591, 18.786], [8.942, 8.048, 22.333], [6.28, 2.8, 23.438], [2.928, 0.957, 20.194], [4.932, 0.959, 17.734], [-0.114, 8.048, 23.858], [3.692, 8.052, 22.333], [4.807, 9.802, 22.048], [3.629, 2.462, 18.112], [4.773, 4.186, 18.322], [1.034, 3.017, 18.152], [-0.115, 1.05, 23.86], [7.527, 6.303, 21.851], [0.934, 4.297, 20.281], [6.468, 4.815, 19.23], [1.907, 9.781, 16.382], [2.326, 4.553, 23.81], [7.555, 6.354, 19.728], [-0.444, 6.296, 22.048], [5.599, -0.046, 19.33], [3.453, 8.392, 20.136], [3.712, 4.274, 20.054], [-0.406, 8.002, 18.5], [10.312, 6.724, 12.052], [-0.442, 2.8, 22.047], [2.276, 9.799, 21.85], [9.268, 6.264, 15.079], [8.943, 4.548, 22.334], [9.27, 3.154, 12.695], [8.366, 1.082, 20.126], [0.002, 2.577, 16.459], [3.196, 9.864, 18.124], [7.577, 1.054, 23.809], [1.029, 9.798, 23.435], [-0.112, 4.756, 18.733], [6.074, 2.494, 18.527], [8.402, 9.78, 17.889], [8.943, 1.051, 22.334], [5.134, 1.05, 23.863], [6.278, 6.301, 23.436], [7.746, 2.947, 19.497], [2.327, 8.05, 23.808], [4.592, 8.224, 18.378], [2.327, 1.052, 23.803], [6.306, 7.902, 19.381], [7.574, 4.551, 23.806], [3.692, 4.551, 22.334], [6.625, 6.92, 15.482], [7.578, 8.051, 23.81], [7.527, 9.802, 21.852], [5.689, 8.728, 15.16], [4.806, 2.801, 22.049], [2.277, 6.301, 21.851], [5.135, 8.053, 23.86], [6.498, 1.158, 16.415], [-0.446, 9.799, 22.048], [8.811, 6.452, 18.182], [3.695, 1.05, 22.332], [6.281, 9.8, 23.439], [4.806, 6.302, 22.046], [0.869, 9.527, 19.395], [0.261, 4.749, 16.626], [2.71, 7.808, 14.193], [4.914, 2.677, 14.056], [4.239, 7.945, 11.868], [7.869, 0.141, 16.357], [3.632, 0.692, 15.74], [4.53, 7.846, 13.685], [4.124, 6.312, 18.15], [0.499, 8.179, 16.645], [2.43, 9.815, 19.893], [3.637, 6.081, 16.304], [4.508, 4.537, 16.332], [7.817, 6.869, 13.003], [3.862, 7.961, 16.165], [7.72, 6.05, 14.544], [2.124, 6.292, 15.113], [4.17, 1.058, 14.136], [0.455, 6.392, 15.94], [8.98, 3.151, 17.985], [0.62, 2.652, 14.499], [3.055, 0.718, 12.813], [5.362, -0.061, 13.932], [1.907, 9.357, 14.52]]}, "run_times": ["melt and quench of 2 cells with the learned potential PET-MAD, 64 runs (168 atoms): 2,579 to 6,578 s each on 4 vCPUs (AMD EPYC, Intel Xeon).", "r²SCAN relaxation, 128 runs (168 atoms): 126 to 1,663 s each on 16 vCPUs (AMD EPYC, Intel Xeon).", "HSE06 single point, 4 runs (168 atoms): 616 to 1,709 s each on 16 vCPUs (AMD EPYC, Intel Xeon)."]}